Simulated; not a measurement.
{"formula": "CsKCo2Br8", "space_group": "P-1", "property": "refractive index and optical absorption", "method": {"name": "r²SCAN+U+rVV10 by independent particles, moved to HSE06's gap, without excitons, local fields, phonons or spin–orbit coupling", "program": "dft", "known_error": "We have no test on magnets, and in our tests on 54 other crystals with direct gaps over 1.2 eV, it missed the refractive index measured below the gap by 3% on average."}, "notes": ["In a magnet one shift for all transitions is crude, and those within an ion's own shell, which colour many such crystals, are missing.", "The onsets share the error of HSE06's gap. In our tests on 44 magnetic insulators of 3d metals, HSE06 missed the measured gap, mostly an edge of absorption, by 0.7 eV on average, and was usually too wide.", "The remaining notes are on the crystal's structure and ground state.", "In our tests on five chlorides and bromides, the gap in r²SCAN with a U was up to 1.5 eV too narrow.", "r²SCAN+U+rVV10 can choose the wrong magnetic order, or give one to a crystal that really has none.", "With a U, an order of the d orbitals can distort a crystal far more than it really does."], "values": {"refractive_index_at_long_wavelengths": 1.96, "electronic_permittivity": 3.84, "refractive_index_at_589_nm": 2.39, "refractive_index_at_589_nm_by_polarisation": {"at 54° from a": 2.29, "at 40° from a": 2.44, "at 37° from c": 2.45}, "birefringence_at_long_wavelengths": 0.029, "birefringence_at_589_nm": 0.165, "abbe_number": null, "onset_of_direct_absorption_at_1_per_μm_eV": 2.18, "onset_above_band_gap_eV": 0.04, "onset_of_direct_absorption_at_10_per_μm_eV": 2.3, "direct_absorption_at_589_nm_per_μm": 0, "efficiency_of_an_ideal_solar_cell_0.5_μm_thick_by_direct_absorption_percent": 18.5}, "structure": {"cell": {"a": 6.881, "b": 6.968, "c": 10.527, "alpha": 90.04, "beta": 109.04, "gamma": 118.63}, "sites": [["Cs", "1a", 0, 0, 0], ["K", "1g", 0, 0.5, 0.5], ["Co", "2i", 0.4933, 0.7479, 0.2293], ["Br", "2i", 0.1113, 0.166, 0.6866], ["Br", "2i", 0.2619, 0.4374, 0.307], ["Br", "2i", 0.3242, 0.6621, 0.9928], ["Br", "2i", 0.4995, 0.0606, 0.3132]], "relaxed_in": "r²SCAN+U+rVV10 (U = 2.3 eV on Co)", "starting_structure": "a calculated one from the Alexandria database"}, "ground_state": {"method": "r²SCAN+U+rVV10", "program": "dft", "energy_above_hull_meV_per_atom": 127, "magnetic_order": "antiferromagnetic"}, "notes_on_the_results": {"notes": ["Every transition is moved up by 0.82 eV, which makes the least direct gap 2.18 eV, as in HSE06. The band gap in HSE06 is 2.15 eV, and without phonons nothing is absorbed between the two.", "The transition across r²SCAN+U+rVV10's least direct gap is weak: its Kane energy 2|p|²/m is 0.04 eV, as a mean over polarisations. That is summed over the 2 transitions within about 0.03 eV of the lowest. No transition at that point up to 3.0 eV higher has a mean Kane energy of 1 eV.", "The polarisations' onsets lie close together: their spread, from where one reaches 1 per μm to where all do, is 0.06 eV.", "Up to 9 eV, the mean ε₂, smoothed by 0.1 eV, has 5 peaks, of which the lowest in energy and the most prominent are 4.1 at 2.6 eV, 1.6 at 4.5 eV, 2.0 at 5.7 eV and 1.2 at 7.1 eV.", "The mean index rises by 0.0581 from 656 to 486 nm, for an Abbe number of 24.2, which doesn't count, since the crystal absorbs at or near those wavelengths.", "Sunlight (AM1.5G) offers 11.5 mA/cm² above the band gap of 2.15 eV, of which a film 500 nm thick on a mirror, with no reflection at its front, absorbs 10.8. With only the radiative loss of a perfect absorber with that gap, a film's efficiency would be 18.5%.", "The remaining notes are on the crystal's structure and ground state.", "The crystal's relaxation began in space group R-3 with 12 atoms in the primitive cell, and didn't keep that symmetry."]}, "run_times": {"this_property": ["HSE06 single point with band energies (24 atoms, 12 k-points, bands at 9 k-points, spin-polarised): 3.1 min on 32 vCPUs (Intel Xeon).", "r²SCAN+U+rVV10 single point with independent-particle optics (24 atoms, 60 k-points, 30-point k-mesh for the optics, 268 bands, k·p interpolation between the k-points, spin-polarised): 87 s on 16 vCPUs (AMD EPYC).", "r²SCAN+U+rVV10 single point with independent-particle optics (24 atoms, 60 k-points, 1 k-point for the optics, 60 empty bands, spin-polarised): 4.1 min on 16 vCPUs (Intel Xeon).", "Together these used 3.1 vCPU-hours."]}}